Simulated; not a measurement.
{"formula": "Ca2MgPt4Ga3", "space_group": "P-4m2", "property": "relaxed structure and formation energy", "method": {"name": "r²SCAN", "program": "our DFT code", "known_error": "On alloys and other crystals with few anions or none in our tests, it missed measured formation enthalpies by 0.05 eV per atom and volumes by 1.5% on average. Its competing phases and elements may have used any of our builds. Put on one zero, their energies agreed within 0.13 meV per atom in nine of ten, but about one magnetic run in fifty ended in another state."}, "notes": ["A learned potential took the relaxation's first steps, and DFT finished it. No distortion of lower symmetry was looked for, except any that an order of spins or orbitals brings, so the crystal may be unstable against one.", "The values with spin–orbit coupling rest on a further run, with no atom moved. All the others leave it out. In our tests on six compounds, our DFT code and VASP differed by 0.01 eV per atom on average in the coupling's effect on the formation energy.", "The hull is built from a list of measured and predicted phases of these elements, in the same method. Most of those were relaxed by a learned potential and then loosely by DFT, which in a few left the potential's cell as it was.", "In our tests the cohesive energies of 22 transition metals missed by 0.4 eV per atom on average, and a compound carries its elements' errors in proportion.", "The states at the Fermi level are averaged over about 0.1 eV.", "A label such as Pt1 counts that element's sites, in the structure's order.", "The formation energy is relative to fcc Ca, hcp Mg, fcc Pt and α-Ga.", "Our list of phases has no other structure of this formula, so none was compared."], "values": {"formation_energy_eV_per_atom": -0.954, "energy_above_hull_meV_per_atom": 3, "cohesive_energy_eV_per_atom": 4.67, "band_gap_eV": 0.0, "states_at_fermi_level_per_eV_per_atom": 0.35, "unenhanced_sommerfeld_coefficient_mJ_per_K2_per_mol_of_atoms": 0.83, "density_g_per_cm3": 9.65, "volume_Å3_per_atom": 18.82, "magnetic_order": "none", "formation_energy_with_spin_orbit_eV_per_atom": -0.926, "band_gap_with_spin_orbit_eV": 0.0, "states_at_fermi_level_with_spin_orbit_per_eV_per_atom": 0.37, "dimensions_of_bonding": 3, "is_polar": false, "nearest_neighbours_Å": {"Pt–Ga": 2.49, "Mg–Pt": 2.61, "Ca–Pt": 3.15}, "neighbours": {"Ca": "8 Pt (4 at 3.15 and 4 at 3.42 Å), 6 Ga (4 at 3.17 and 2 at 3.50 Å) and 2 Mg at 3.50 Å", "Mg": "4 Pt at 2.61 Å, 4 Ga at 2.91 Å and 4 Ca at 3.50 Å [distorted cuboctahedron]", "Pt1 and Pt2": "4 Ga at 2.52 Å, 4 Pt at 2.91 Å and 4 Ca at 3.42 Å [distorted cuboctahedron]", "Pt3": "3 Ga (1 at 2.49 and 2 at 2.61 Å), 2 Mg at 2.61 Å and 4 Ca at 3.15 Å", "Ga1": "4 Pt at 2.61 Å, 4 Mg at 2.91 Å and 4 Ca at 3.50 Å [distorted cuboctahedron]", "Ga2": "5 Pt (1 at 2.49 and 4 at 2.52 Å) and 4 Ca at 3.17 Å"}, "lowest_mixture_of_other_formulas": [{"formula": "CaPt2Ga2", "space_group": "P4/nmm", "share_of_atoms": 0.5, "formation_energy_eV_per_atom": -0.955, "structure_is_from": "OQMD"}, {"formula": "CaPtGa", "space_group": "Pnma", "share_of_atoms": 0.3, "formation_energy_eV_per_atom": -0.989, "structure_is_from": "the Materials Project"}, {"formula": "MgPt", "space_group": "P4/mmm", "share_of_atoms": 0.2, "formation_energy_eV_per_atom": -0.912, "structure_is_by_analogy": true}], "energy_above_that_mixture_meV_per_atom": 3}, "structure": {"cell": {"a": 4.112, "c": 11.13}, "sites": [["Ca", "2g", 0, 0.5, 0.2548], ["Mg", "1a", 0, 0, 0], ["Pt", "1c", 0.5, 0.5, 0.5], ["Pt", "1d", 0, 0, 0.5], ["Pt", "2g", 0, 0.5, 0.8551], ["Ga", "1b", 0.5, 0.5, 0], ["Ga", "2g", 0, 0.5, 0.6315]], "relaxed_in": "r²SCAN", "before_relaxation": {"source": "a calculated one from the Alexandria database", "space_group": "P-4m2", "cell": {"a": 4.14, "c": 11.268}, "sites": [["Ca", "2g", 0, 0.5, 0.2551], ["Mg", "1a", 0, 0, 0], ["Pt", "1c", 0.5, 0.5, 0.5], ["Pt", "1d", 0, 0, 0.5], ["Pt", "2g", 0, 0.5, 0.8545], ["Ga", "1b", 0.5, 0.5, 0], ["Ga", "2g", 0, 0.5, 0.6319]]}}, "notes_on_the_results": {"notes": ["No lower state came from starting with parallel spins."]}, "run_times": {"relaxation_and_ground_state": ["The learned potential PET-MAD, first guess at the structure, which DFT may not use (10 atoms): 12 s on 4 vCPUs (AMD EPYC).", "Our DFT code, r²SCAN single point, 5 runs (10 atoms): from 11 s (196 k-points, light settings) to 23 s (432 k-points) on 4 vCPUs (AMD EPYC), summing to 90 s.", "Our DFT code, r²SCAN relaxation (10 atoms, 196 k-points, 6 steps): 31 s on 4 vCPUs (AMD EPYC).", "Our DFT code, r²SCAN single point with band energies (10 atoms, 256 k-points, bands at 115 k-points): 13 s on 16 vCPUs (AMD EPYC).", "Our DFT code, r²SCAN single point with density of states (10 atoms, 147 k-points, 1,176-point k-mesh for the density of states): 31 s on 4 vCPUs (AMD EPYC).", "Our DFT code, r²SCAN+SOC single point with density of states (10 atoms, 147 k-points, 1,176-point k-mesh for the density of states): 43 s on 16 vCPUs (AMD EPYC).", "Together these used 26 vCPU-minutes."]}}